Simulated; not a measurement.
{"formula": "ErRhGe", "space_group": "Pnma", "property": "Bader charges", "method": {"name": "r²SCAN, with Bader's analysis of the density", "program": "our DFT code", "known_error": "In our tests on ten compounds of lanthanides with 4f in the core, our DFT code's charge on the lanthanide was 0.03 to 0.08 e higher than VASP's, and no other element's differed by more."}, "notes": ["A Bader charge is not an oxidation state: in a salt it's usually smaller, and in an alloy it also counts how the atoms share the space.", "Our own script averages the atoms' charges, and gives any maximum of the density on a bond between two like atoms of a non-metal or metalloid to those atoms.", "Electrons between the atoms, as in an electride, count as an atom's unless the density has a maximum there.", "The remaining notes are on the crystal's structure and ground state.", "Er is calculated as trivalent, with its 4f electrons held in the core, so their moment and levels are left out. Its PAW file is pslibrary's, regenerated with an added f projector that was set by agreement with VASP."], "structure": {"cell": {"a": 6.843, "b": 4.263, "c": 7.486}, "sites": [["Er", "4c", 0.0032, 0.25, 0.1966], ["Rh", "4c", 0.1552, 0.25, 0.5674], ["Ge", "4c", 0.2872, 0.25, 0.8946]], "relaxed_in": "r²SCAN", "starting_structure": "a calculated one from the Materials Project"}, "values": {"mean_charges_e": {"Er": 1.6, "Rh": -1.07, "Ge": -0.54}, "mean_basin_volumes_Å3": {"Er": 15.3, "Rh": 20.8, "Ge": 18.5}}, "ground_state": {"method": "r²SCAN", "program": "our DFT code", "energy_above_hull_meV_per_atom": 0, "magnetic_order_without_4f_moments": "none"}, "run_times": {"this_property": ["Our DFT code, r²SCAN single point with Bader charges (12 atoms, 400 k-points): 65 s on 4 vCPUs (AMD EPYC)."]}}